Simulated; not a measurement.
{"material": "amorphous SiO₂/largely crystalline HfO₂ with an oxide layer of 75% Ac and 25% Mg", "family": "dipole layers between amorphous silica and largely crystalline hafnia", "design": {"dopant": "Mg", "codopant": "Ac", "share": 75}, "added_cations_1e14_per_cm2": {"Ac": 5.44, "Mg": 1.81}, "method": "Learned potentials made this structure. NEP89 quenched the two films, and PET-MAD relaxed them, and then, with every mass set to 25 u, melted the middle of the stack at 5000 K, held it at 3200 K for 4.5 ps, cooled it to 1400 K in 9 ps and then to 100 K, and relaxed it. r²SCAN at 500 eV (PAW, Γ point, dipole correction) then relaxed it for up to 12 steps, towards 0.12 eV/Å. Atoms tagged 0 stayed where the potentials put them, and those tagged 2 moved as one body. The undoped stacks' and crystalline oxides' values were calculated beforehand in the DFT code, with the same PAW files. A threshold shift is the vacuum step of a blank, which is the same stack with a layer of HfO₂, less this stack's.", "check_against_measurements": "This method missed its check: for six elements, differences between mean shifts were 0.32 V off, where 0.25 was allowed and predicting no change gives 0.44. That supports a large change's direction, and not its size. The other quantities are unchecked. No measured shift was compared for Ac.", "limits": "There is no silicon channel, gate metal or fixed charge, and the layer was put at the interface by hand. The potentials have no explicit long-range electrostatics. PET-MAD's energies favour large dipoles more than r²SCAN's do, so it probably exaggerates differences between layers. The slab's free faces can set its gap. The melt's height is fixed by an assumed volume for each oxide, which the added thickness mostly repeats.", "note": "This is one small glass. Its step scatters from glass to glass by 0.6 to 1.2 V, depending on the layer, so only the mean of many is a prediction. A state's shares are as the DFT code divides it among the atoms, and another division would give other shares.", "zero_of_the_shifts": "The blank only adds HfO₂ to HfO₂, which should shift nothing, yet its vacuum step lies 0.26 ± 0.05 V from that of the stack with no layer, for an unknown cause. So the zero of these shifts is unsure by about that much, and those from the blank were mostly more negative than the measured ones.", "threshold_shift_of_all_cells_V": {"mean": -0.437, "standard_error": 0.076, "cells": 127, "mean_from_the_stack_with_no_layer": -0.168}, "r2SCAN": {"vacuum_step_hafnia_less_silica_eV": -1.666, "slab_gap_eV": 3.831, "highest_filled_state_shares": {"Si": 0.03, "O": 0.95, "Hf": 0.01, "Ac": 0.02, "Mg": 0.0}, "lowest_empty_state_shares": {"Si": 0.0, "O": 0.43, "Hf": 0.57, "Ac": 0.0, "Mg": 0.0}, "threshold_shift_V": 0.122, "largest_force_left_eV_per_angstrom": 0.089, "dopants": {"Ac": {"effective_coordination_number": 5.57, "oxygen_bond_angstrom": 2.533, "share_of_its_oxygens_on_Si": 0.43, "share_of_its_oxygens_on_Hf": 0.71}, "Mg": {"effective_coordination_number": 3.8, "oxygen_bond_angstrom": 1.976, "share_of_its_oxygens_on_Si": 0.5, "share_of_its_oxygens_on_Hf": 0.5}}, "Si_O_Si_bridges": 41, "oxygens_on_one_Si": 14, "O_O_bonds": 0}, "structure_from_the_learned_potentials": {"cell_angstrom": [10.5, 10.5, 29.0], "elements": "Si O Si Si Si O O O O Si O O Si O O O O O Si O O Si O O Si Si O Si O Si O O O O Si O O Si O Si O O O Si Si O Si Si Si O Si O O O Si O O O O O O O O Si O O O O O Si O O Hf O Hf O O O O O O Hf O O O Hf Hf O Hf O O Hf Hf Hf O O Hf O Hf O O Hf Hf Hf O Hf O O O Hf O O Hf Hf Hf O O O O O O Hf O O Hf O O O O O O O O O O Hf O O Hf Hf O O O O Ac O O O O Ac O O O Ac O Mg Mg O Ac Ac O O Ac", "tags": "0000100111000100000111001101100111011011100001101100001110011011110010002212121222122121222221112111211221222211221221211221112222211111121111111111111111111111111", "positions_angstrom": [[8.664, 9.329, 6.101], [10.185, 8.838, 6.04], [7.684, 6.596, 5.954], [7.259, 2.282, 8.38], [5.029, 10.083, 11.552], [2.057, 10.131, 6.022], [5.978, 1.662, 7.586], [0.461, 4.936, 9.79], [4.497, 7.131, 12.039], [2.753, 2.331, 8.984], [9.453, 3.037, 5.107], [3.985, 9.291, 7.497], [4.941, 5.082, 6.127], [9.236, 1.932, 11.482], [10.035, 4.465, 7.356], [1.264, 8.725, 8.086], [8.048, 9.364, 7.621], [1.68, 3.224, 8.153], [7.469, 8.053, 8.42], [3.612, 10.142, 12.415], [3.612, 7.368, 9.486], [1.98, 9.837, 12.322], [6.226, 5.941, 5.611], [8.746, 0.332, 5.49], [5.207, 4.336, 9.043], [3.826, 6.394, 10.773], [8.416, 2.32, 7.264], [9.219, 0.865, 10.291], [4.145, 3.15, 9.146], [5.539, 1.998, 6.04], [4.389, 0.881, 5.77], [10.245, 5.712, 12.204], [10.142, 8.21, 10.074], [7.866, 1.29, 9.489], [3.386, 0.126, 6.811], [2.389, 5.852, 11.247], [1.282, 3.689, 12.098], [2.026, 5.938, 5.974], [2.39, 1.839, 10.441], [5.607, 7.652, 13.102], [6.715, 3.683, 9.032], [6.88, 1.986, 5.117], [7.811, 8.13, 5.352], [4.512, 8.522, 8.798], [0.859, 4.606, 8.27], [8.6, 10.083, 11.162], [2.523, 4.032, 15.614], [1.22, 8.806, 6.464], [0.942, 5.064, 11.344], [4.904, 5.228, 10.372], [9.922, 4.499, 5.727], [8.8, 5.603, 5.332], [1.813, 5.718, 7.575], [5.887, 7.891, 8.28], [8.836, 8.461, 10.996], [1.916, 10.03, 16.324], [6.041, 9.107, 12.426], [4.932, 5.23, 7.73], [3.539, 5.602, 5.509], [1.764, 9.346, 10.784], [3.282, 5.211, 14.85], [0.9, 5.006, 5.211], [4.826, 9.58, 10.034], [0.723, 9.278, 9.524], [7.671, 7.918, 10.021], [10.454, 0.254, 9.431], [4.967, 3.49, 5.816], [1.839, 7.519, 5.721], [1.241, 0.69, 12.756], [8.409, 1.913, 5.693], [7.998, 6.759, 7.568], [3.024, 1.074, 8.055], [6.272, 5.297, 22.367], [7.384, 3.547, 22.077], [4.828, 0.035, 19.694], [10.105, 0.045, 21.879], [1.952, 2.847, 14.664], [7.714, 1.798, 23.891], [0.799, 7.453, 17.921], [4.906, 1.795, 23.843], [10.104, 3.54, 21.875], [3.608, 0.044, 23.466], [3.322, 7.978, 16.715], [2.136, 0.044, 22.074], [7.385, 0.049, 22.077], [3.26, 9.12, 15.051], [1.02, 1.794, 22.356], [6.113, 5.3, 20.289], [1.022, 8.794, 22.359], [2.464, 8.796, 23.888], [2.463, 1.797, 23.882], [8.86, 3.545, 23.464], [1.022, 5.293, 22.357], [9.918, 1.346, 17.438], [4.159, 0.429, 15.335], [8.899, 7.987, 12.508], [6.273, 8.799, 22.365], [6.198, 7.34, 18.063], [10.387, 6.857, 19.614], [5.89, 3.734, 18.037], [4.856, 0.047, 21.883], [2.13, 8.971, 18.171], [1.186, 3.861, 18.667], [8.859, 0.047, 23.466], [7.716, 5.296, 23.893], [2.877, 1.332, 16.738], [10.158, 1.796, 23.835], [4.906, 5.296, 23.842], [2.134, 7.044, 22.075], [6.27, 1.798, 22.366], [6.153, 8.946, 20.201], [3.989, 5.68, 18.8], [3.608, 7.044, 23.467], [3.606, 3.544, 23.466], [9.753, 9.961, 19.916], [10.103, 7.044, 21.875], [4.906, 8.794, 23.838], [3.237, 0.441, 18.476], [2.463, 5.294, 23.888], [10.084, 0.875, 15.557], [7.84, 9.512, 16.345], [8.862, 7.045, 23.467], [7.716, 8.801, 23.892], [2.866, 3.144, 19.321], [4.711, 3.8, 19.597], [0.882, 8.653, 20.246], [4.855, 7.045, 21.882], [10.158, 5.293, 23.832], [4.855, 3.545, 21.883], [2.135, 3.546, 22.07], [10.158, 8.79, 23.835], [9.632, 5.416, 18.34], [8.82, 8.265, 19.414], [9.608, 6.903, 15.118], [5.845, 10.448, 17.977], [7.274, 9.067, 18.171], [1.009, 5.294, 20.202], [7.384, 7.048, 22.082], [8.775, 6.049, 13.534], [5.03, 7.094, 19.733], [3.664, 8.622, 19.502], [8.327, 2.512, 17.082], [8.419, 0.361, 18.805], [10.228, 2.613, 19.21], [8.024, 3.714, 19.144], [1.799, 8.82, 13.605], [1.201, 2.272, 17.23], [4.858, 7.955, 14.521], [3.692, 3.204, 16.468], [4.868, 5.992, 16.424], [5.565, 1.09, 11.716], [6.786, 6.626, 13.466], [5.689, 1.863, 20.171], [3.201, 2.406, 12.448], [7.868, 0.838, 13.991], [7.439, 1.003, 12.156], [0.027, 6.133, 16.643], [0.462, 10.322, 18.432], [10.107, 2.56, 13.682], [6.633, 1.279, 15.915], [1.448, 4.738, 16.7], [8.551, 4.243, 14.161], [9.495, 9.352, 14.567]]}, "structure_after_r2SCAN": {"cell_angstrom": [10.5, 10.5, 29.0], "elements": "Si O Si Si Si O O O O Si O O Si O O O O O Si O O Si O O Si Si O Si O Si O O O O Si O O Si O Si O O O Si Si O Si Si Si O Si O O O Si O O O O O O O O Si O O O O O Si O O Hf O Hf O O O O O O Hf O O O Hf Hf O Hf O O Hf Hf Hf O O Hf O Hf O O Hf Hf Hf O Hf O O O Hf O O Hf Hf Hf O O O O O O Hf O O Hf O O O O O O O O O O Hf O O Hf Hf O O O O Ac O O O O Ac O O O Ac O Mg Mg O Ac Ac O O Ac", "tags": "0000100111000100000111001101100111011011100001101100001110011011110010002212121222122121222221112111211221222211221221211221112222211111121111111111111111111111111", "positions_angstrom": [[8.664, 9.329, 6.101], [10.185, 8.838, 6.04], [7.684, 6.596, 5.954], [7.259, 2.282, 8.38], [5.102, 10.162, 11.455], [2.057, 10.131, 6.022], [5.978, 1.662, 7.586], [0.472, 4.98, 9.777], [4.554, 7.23, 11.948], [2.736, 2.315, 8.997], [9.453, 3.037, 5.107], [3.985, 9.291, 7.497], [4.941, 5.082, 6.127], [9.36, 2.086, 11.252], [10.035, 4.465, 7.356], [1.264, 8.725, 8.086], [8.048, 9.364, 7.621], [1.68, 3.224, 8.153], [7.469, 8.053, 8.42], [3.693, 10.233, 12.339], [3.601, 7.374, 9.439], [2.056, 9.898, 12.247], [6.226, 5.941, 5.611], [8.746, 0.332, 5.49], [5.187, 4.337, 9.049], [3.826, 6.451, 10.755], [8.416, 2.32, 7.264], [9.311, 0.924, 10.173], [4.123, 3.155, 9.171], [5.539, 1.998, 6.04], [4.389, 0.881, 5.77], [10.285, 5.643, 12.238], [10.179, 8.241, 10.047], [7.863, 1.253, 9.456], [3.386, 0.126, 6.811], [2.368, 6.015, 11.238], [1.454, 3.752, 11.989], [2.026, 5.938, 5.974], [2.401, 1.778, 10.437], [5.697, 7.752, 12.97], [6.699, 3.676, 9.042], [6.88, 1.986, 5.117], [7.811, 8.13, 5.352], [4.512, 8.522, 8.798], [0.859, 4.606, 8.27], [8.751, 10.168, 11.12], [2.743, 4.27, 15.388], [1.22, 8.806, 6.464], [0.999, 5.124, 11.316], [4.872, 5.239, 10.372], [9.922, 4.499, 5.727], [8.8, 5.603, 5.332], [1.813, 5.718, 7.575], [5.887, 7.891, 8.28], [8.883, 8.538, 10.962], [2.06, 10.312, 16.058], [6.146, 9.181, 12.261], [4.932, 5.23, 7.73], [3.539, 5.602, 5.509], [1.824, 9.39, 10.722], [3.527, 5.334, 14.499], [0.9, 5.006, 5.211], [4.829, 9.63, 9.967], [0.757, 9.308, 9.499], [7.695, 7.99, 10.015], [10.508, 0.278, 9.297], [4.967, 3.49, 5.816], [1.839, 7.519, 5.721], [1.244, 0.684, 12.743], [8.409, 1.913, 5.693], [7.998, 6.759, 7.568], [3.024, 1.074, 8.055], [6.499, 5.679, 22.112], [7.61, 3.929, 21.822], [5.058, 0.411, 19.396], [10.332, 0.427, 21.624], [2.146, 2.96, 14.593], [7.941, 2.18, 23.636], [1.046, 7.794, 17.666], [5.132, 2.176, 23.588], [10.331, 3.922, 21.62], [3.834, 0.426, 23.211], [3.557, 8.322, 16.556], [2.362, 0.426, 21.819], [7.612, 0.431, 21.822], [3.452, 9.379, 14.861], [1.247, 2.176, 22.101], [6.327, 5.682, 20.058], [1.249, 9.176, 22.104], [2.69, 9.177, 23.634], [2.69, 2.179, 23.627], [9.087, 3.926, 23.209], [1.249, 5.675, 22.102], [10.125, 1.69, 17.284], [4.329, 0.726, 15.036], [8.964, 8.051, 12.46], [6.5, 9.18, 22.11], [6.389, 7.654, 17.817], [10.65, 7.193, 19.347], [6.069, 4.178, 17.778], [5.083, 0.429, 21.628], [2.372, 9.331, 17.945], [1.376, 4.186, 18.468], [9.086, 0.429, 23.211], [7.943, 5.677, 23.638], [3.008, 1.646, 16.384], [10.384, 2.177, 23.58], [5.133, 5.678, 23.587], [2.361, 7.426, 21.82], [6.496, 2.18, 22.111], [6.386, 9.31, 19.958], [4.161, 6.043, 18.611], [3.835, 7.425, 23.212], [3.832, 3.926, 23.211], [9.97, 10.266, 19.674], [10.33, 7.425, 21.62], [5.133, 9.176, 23.584], [3.482, 0.79, 18.152], [2.69, 5.676, 23.633], [10.197, 1.198, 15.424], [8.086, 9.752, 16.129], [9.089, 7.427, 23.212], [7.943, 9.183, 23.638], [3.059, 3.5, 19.161], [4.897, 4.187, 19.342], [1.124, 8.99, 20.002], [5.082, 7.427, 21.627], [10.385, 5.674, 23.577], [5.082, 3.927, 21.628], [2.362, 3.928, 21.816], [10.385, 9.172, 23.58], [9.969, 5.677, 18.136], [9.058, 8.557, 19.153], [9.695, 7.083, 15.01], [6.086, 10.764, 17.72], [7.498, 9.352, 17.929], [1.296, 5.685, 19.991], [7.611, 7.43, 21.827], [8.811, 6.163, 13.515], [5.232, 7.467, 19.473], [3.893, 9.024, 19.302], [8.534, 2.854, 16.962], [8.635, 0.65, 18.581], [10.454, 2.933, 19.088], [8.221, 4.045, 18.971], [1.955, 8.846, 13.505], [1.396, 2.61, 17.081], [5.002, 8.146, 14.379], [3.911, 3.5, 16.294], [5.086, 6.182, 16.2], [5.65, 1.167, 11.575], [6.817, 6.676, 13.349], [5.956, 2.246, 19.917], [3.374, 2.478, 12.384], [8.108, 1.062, 13.742], [7.54, 1.157, 11.956], [0.292, 6.417, 16.432], [0.692, 10.664, 18.228], [10.178, 2.776, 13.494], [6.911, 1.589, 15.692], [1.72, 5.052, 16.454], [8.473, 4.363, 14.124], [9.809, 9.602, 14.382]]}, "run_times": ["melt and quench of 2 cells with the learned potential PET-MAD, 64 runs (163 atoms): 2,132 to 4,833 s each on 4 vCPUs (AMD EPYC, Intel Xeon).", "r²SCAN relaxation, 127 runs (163 atoms): 269 to 2,180 s each on 16 vCPUs (AMD EPYC, Intel Xeon).", "HSE06 single point, 4 runs (163 atoms): 701 to 1,604 s each on 16 vCPUs (AMD EPYC, Intel Xeon)."]}